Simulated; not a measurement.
{"formula": "Ta3Al5", "space_group": "Cmmm", "property": "relaxed structure and formation energy", "method": {"name": "r²SCAN", "program": "dft", "known_error": "On alloys and other crystals with few anions or none in our tests, it missed measured formation enthalpies by 0.05 eV per atom and volumes by 1.5% on average. Its competing phases and elements may have used any of our builds. Put on one zero, their energies agreed within 0.13 meV per atom in nine of ten, but about one magnetic run in fifty ended in another state."}, "notes": ["A learned potential took the relaxation's first steps, and DFT finished it. No distortion of lower symmetry was looked for, except any that an order of spins or orbitals brings, so the crystal may be unstable against one.", "The values with spin–orbit coupling rest on a further run, with no atom moved. All the others leave it out.", "The hull is built from a list of measured and predicted phases of these elements, in the same method. Most of those were relaxed by a learned potential and then loosely by DFT, which in a few left the potential's cell as it was.", "In our tests the cohesive energies of 22 transition metals missed by 0.4 eV per atom on average, and a compound carries its elements' errors in proportion.", "The states at the Fermi level are averaged over about 0.1 eV.", "A label such as Ta1 counts that element's sites, in the structure's order.", "The formation energy is relative to bcc Ta and fcc Al.", "Our list of phases has no other structure of this formula, so none was compared."], "values": {"formation_energy_eV_per_atom": -0.266, "energy_above_hull_meV_per_atom": 82, "cohesive_energy_eV_per_atom": 5.49, "band_gap_eV": 0.0, "states_at_fermi_level_per_eV_per_atom": 0.4, "unenhanced_sommerfeld_coefficient_mJ_per_K2_per_mol_of_atoms": 0.95, "density_g_per_cm3": 8.7, "volume_Å3_per_atom": 16.18, "magnetic_order": "none", "formation_energy_with_spin_orbit_eV_per_atom": -0.267, "band_gap_with_spin_orbit_eV": 0.0, "states_at_fermi_level_with_spin_orbit_per_eV_per_atom": 0.39, "dimensions_of_bonding": 3, "is_polar": false, "nearest_neighbours_Å": {"Ta–Al": 2.72, "Al–Al": 2.78}, "neighbours": {"Ta1": "8 Al (4 at 2.80 and 4 at 2.92 Å) and 4 Ta at 2.84 Å [cuboctahedron]", "Ta2": "10 Al at 2.72 to 2.94 Å and 2 Ta at 2.84 Å [cuboctahedron]", "Al1": "4 Ta at 2.72 Å and 8 Al (4 at 2.87 and 4 at 2.92 Å) [cuboctahedron]", "Al2": "6 Al (4 at 2.78 and 2 at 2.92 Å) and 6 Ta (4 at 2.83 and 2 at 2.92 Å) [cuboctahedron]", "Al3": "6 Al (4 at 2.78 and 2 at 2.87 Å) and 6 Ta (2 at 2.80, 2 at 2.89 and 2 at 2.94 Å) [cuboctahedron]"}, "lowest_mixture_of_other_formulas": [{"formula": "TaAl3", "space_group": "I4/mmm", "share_of_atoms": 0.7, "formation_energy_eV_per_atom": -0.369, "structure_is_from": "the Materials Project"}, {"formula": "Ta2Al", "space_group": "P4_2/mnm", "share_of_atoms": 0.3, "formation_energy_eV_per_atom": -0.302, "structure_is_from": "the Materials Project"}], "energy_above_that_mixture_meV_per_atom": 82}, "structure": {"cell": {"a": 8.096, "b": 8.392, "c": 3.81}, "sites": [["Ta", "2a", 0, 0, 0], ["Ta", "4h", 0.2604, 0, 0.5], ["Al", "2b", 0.5, 0, 0], ["Al", "4e", 0.25, 0.25, 0], ["Al", "4j", 0, 0.2448, 0.5]], "relaxed_in": "r²SCAN", "before_relaxation": {"source": "a calculated one from the Alexandria database", "space_group": "Cmmm", "cell": {"a": 8.143, "b": 8.504, "c": 3.798}, "sites": [["Ta", "2a", 0, 0, 0], ["Ta", "4h", 0.2619, 0, 0.5], ["Al", "2b", 0.5, 0, 0], ["Al", "4e", 0.25, 0.25, 0], ["Al", "4j", 0, 0.2445, 0.5]]}}, "notes_on_the_results": {"notes": ["No lower state came from starting with parallel or opposed spins."]}, "run_times": {"relaxation_and_ground_state": ["The learned potential PET-MAD, first guess at the structure, which DFT may not use (8 atoms): 15 s on 4 vCPUs (Intel Xeon).", "r²SCAN single point, 9 runs (8 atoms): from 6 s (250 k-points, light settings) to 25 s (252 k-points, spin-polarised, light settings) on 4 vCPUs, summing to 2.3 min.", "r²SCAN single point, 4 runs (16 atoms, spin-polarised, light settings): from 9 s (144 k-points) to 12 s (5×5×5 k-mesh) on 16 vCPUs, summing to 42 s.", "r²SCAN relaxation, 2 runs (8 atoms, 5 steps): 7 s (300 k-points) and 11 s (700 k-points) on 16 vCPUs.", "r²SCAN single point with band energies (8 atoms, 350 k-points, bands at 274 k-points): 9 s on 16 vCPUs (AMD EPYC).", "r²SCAN single point with density of states (8 atoms, 200 k-points, 1,600-point k-mesh for the density of states): 8 s on 16 vCPUs (Intel Xeon).", "r²SCAN+SOC single point with density of states (8 atoms, 200 k-points, 1,600-point k-mesh for the density of states): 18 s on 16 vCPUs (AMD EPYC).", "Together these used 35 vCPU-minutes."]}}